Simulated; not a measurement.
{"formula": "SrCaPo2", "space_group": "R-3m", "property": "electric field gradients and quadrupole couplings", "method": {"name": "r²SCAN+rVV10", "program": "dft", "known_error": "In our tests on 74 crystals, 83 quadrupole couplings of various elements lay typically 10% from the measured ones, and within 25% four times in five, though small ones can be far off."}, "notes": ["The gradients are for atoms at rest. Vzz is the tensor's principal value of largest size. A coupling is the size of eQVzz/h, for the isotope's tabulated quadrupole moment Q (Stone, IAEA, INDC(NDS)-0833, 2021).", "Spin–orbit coupling is left out, which can move the gradients at and beside Po. In our tests it moved some heavy elements' by next to nothing, and Bi's in Bi₂Se₃ by over half.", "We haven't compared a gradient at Po with measurement, so the known error doesn't cover it.", "The remaining notes are on the crystal's structure and ground state.", "Nearly all the compounds of Po from which the hull is built are copies of like elements' compounds, so a missing competing phase is likelier than usual.", "Without spin–orbit coupling, the gap in r²SCAN+rVV10 of a compound of Pb, Bi or Po can be far wider than the real one, as it is in PbTe and Bi₂Te₃.", "With spin–orbit coupling a gap in r²SCAN+rVV10 is usually too narrow, so it needn't be nearer the real one than the gap without."], "values": {"sites": {"Sr": {"Vzz_1e21_V_per_m2": -0.3, "asymmetry": 0.0, "isotope": "87Sr", "quadrupole_coupling_size_MHz": 2.24, "highest_NQR_line_MHz": 0.373}, "Ca": {"Vzz_1e21_V_per_m2": 0.132, "asymmetry": 0.0, "Vzz_axis": "along c", "isotope": "43Ca", "quadrupole_coupling_size_MHz": 0.13, "highest_NQR_line_MHz": 0.028}, "Po": {"Vzz_1e21_V_per_m2": -0.25, "asymmetry": 0.0}}}, "structure": {"cell": {"a": 4.705, "c": 23.068}, "sites": [["Sr", "3a", 0, 0, 0], ["Ca", "3b", 0, 0, 0.5], ["Po", "6c", 0, 0, 0.2457]], "relaxed_in": "r²SCAN+rVV10", "starting_structure": "a guess, made by putting other elements into another crystal's structure, with its cell estimated from like compounds, by learned potentials and a fit to DFT's volumes"}, "ground_state": {"method": "r²SCAN+rVV10", "program": "dft", "energy_above_hull_meV_per_atom": 5, "magnetic_order": "none"}, "run_times": {"this_property": ["r²SCAN+rVV10 single point with electric field gradients (4 atoms, 256 k-points): 15 s on 4 vCPUs (Intel Xeon)."]}}